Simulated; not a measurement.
{"formula": "Ho4CoCd", "space_group": "F-43m", "property": "orbital make-up of the electronic states", "method": {"name": "r²SCAN, with Löwdin's projections of the states", "program": "our DFT code", "known_error": "In our tests on 61 crystals, our DFT code and VASP agreed within 0.05 eV on a centre and 1 point on a share nine times in ten, but another choice of orbitals often changes a share by 10 to 60% of itself, and typically moves a centre by 0.1 eV, or by 0.3 for an early metal's d and 0.7 for a metal's p."}, "notes": ["Our DFT code projects the states on free atoms' orbitals, made orthogonal by Löwdin's method, and our own script averages over energy, so counts and shares are approximate.", "A shell's centre is the mean energy of the middle 80% of its filled states, over all its element's atoms, and its marks are the means around their 10% and 90% points. Its count includes its share of the bonds, so a formally empty shell has one too.", "In our tests against measurement (in arXiv:1505.05245 and arXiv:2007.11150), r²SCAN put the d states of Zn and Cd 1.6 to 3.2 eV too high.", "Energies are from the Fermi level, and states are counted down to −12 eV, or −17 for Ho 5d and Cd 4d. A shell may have gaps between its marks, so its centre is a mean and needn't be a level. Weight in a distant band can pull a mark far out, and the centre too.", "Densities of states are of both spins, and are converged to about 5%, except beside narrow peaks and in dips. Those at the Fermi level are averaged over about 0.1 eV, so beside a steep edge they take in its tail.", "The rest of the states lies in shells that aren't named, such as most elements' outer s, or in no orbital, as between the atoms. Most metals' empty p shells aren't projected on, so their neighbours' counts and shares take in part of that weight.", "The d shell of Ho is wide enough to take in part of the neighbours' states, so its weight in the filled states and at the Fermi level can be too high.", "The remaining notes are on the crystal's structure and ground state.", "Ho is calculated as trivalent, with its 4f electrons held in the core, so their moment and levels are left out. Its PAW file is pslibrary's, regenerated with an added f projector that was set by agreement with VASP."], "values": {"filled_shells": {"Ho 5d": {"electrons_per_atom": 2.2, "centre_eV": -1.4, "lower_mark_eV": -3.2, "upper_mark_eV": -0.2}, "Co 3d": {"electrons_per_atom": 8.0, "centre_eV": -1.46, "lower_mark_eV": -2.1, "upper_mark_eV": -0.8}, "Cd 4d": {"electrons_per_atom": 9.9, "centre_eV": -8.92, "lower_mark_eV": -9.3, "upper_mark_eV": -8.6}}, "states_at_the_fermi_level_per_eV_per_atom": 0.77, "mean_states_per_eV_per_atom_in_ranges_from_the_fermi_level": {"−1.5 to 0 eV": 1.14, "−0.3 to 0 eV": 0.93, "0 to 0.3 eV": 0.74, "0 to 1.5 eV": 0.9}, "shares_at_the_fermi_level_percent": {"Ho 5d": 75, "Co 3d": 8, "the rest": 17}, "states_at_the_fermi_level_per_eV_per_atom_of_its_element": {"Ho 5d": 0.86, "Co 3d": 0.36, "Cd 4d": 0.015}}, "structure": {"cell": {"a": 13.267}, "sites": [["Ho", "16e", 0.0963, 0.0963, 0.0963], ["Ho", "24f", 0.311, 0, 0], ["Ho", "24g", 0.5615, 0.25, 0.25], ["Co", "16e", 0.8905, 0.8905, 0.8905], ["Cd", "16e", 0.3299, 0.3299, 0.3299]], "relaxed_in": "r²SCAN", "starting_structure": "a calculated one from the Materials Project"}, "ground_state": {"method": "r²SCAN", "program": "our DFT code", "energy_above_hull_meV_per_atom": 0, "magnetic_order_without_4f_moments": "none"}, "notes_on_the_results": {"notes": ["Within 1.5 eV of the Fermi level the density of states, per eV and atom and averaged over about 0.1 eV, is highest (1.95) at −1.40 eV. It stays above half of that from −2.28 to −0.98 eV, which reaches beyond those 1.5 eV. Within 1.5 eV of the Fermi level it is lowest (0.38) at +1.45 eV."]}, "run_times": {"this_property": ["Our DFT code, r²SCAN single point with density of states (24 atoms, 5×5×5 k-mesh, 9×9×9 k-mesh for the density of states): 1.8 min on 16 vCPUs (AMD EPYC)."]}}